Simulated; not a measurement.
{"formula": "BaPd3Zn9", "space_group": "C2/m", "property": "plasma frequency and Fermi velocity", "method": {"name": "r²SCAN", "program": "The DFT code and BoltzTraP2 26.3.1", "known_error": "In our tests on 28 metals, its plasma frequencies missed the measured ones by 13% in the median and were mostly too high, most of all in the magnets Fe and FeSn, at 1.7 and 2.6 times the measured."}, "notes": ["BoltzTraP2 interpolated the bands from 5654 irreducible k-points. The sums over the Fermi surface are at 300 K, without spin–orbit coupling. The plasma frequency is Drude's, unscreened. All electrons are taken to have one mean free path λ, which isn't calculated. Correlations that make electrons heavier are left out."], "structure": {"cell": {"a": 5.257, "b": 12.728, "c": 6.962, "beta": 110.62}, "sites": [["Ba", "2a", 0, 0, 0], ["Pd", "2c", 0, 0, 0.5], ["Pd", "4e", 0.25, 0.25, 0], ["Zn", "2d", 0, 0.5, 0.5], ["Zn", "8j", 0.1147, 0.3782, 0.2432], ["Zn", "8j", 0.1551, 0.1804, 0.352]], "relaxed_in": "r²SCAN", "starting_structure": "a calculated one from the Alexandria database"}, "values": {"plasma_frequency_eV": 4.35, "rms_fermi_velocity_1e5_m_per_s": 5.62, "resistivity_times_mean_free_path_1e-16_ohm_m2": 15.6, "lowest_plasma_frequency_eV": 4.16, "highest_plasma_frequency_eV": 4.45, "resistivity_times_mean_free_path_along_best_axis_1e-16_ohm_m2": 15.3, "resistivity_times_mean_free_path_along_worst_axis_1e-16_ohm_m2": 16.3}, "ground_state": {"method": "r²SCAN", "program": "dft", "energy_above_hull_meV_per_atom": 100, "magnetic_order": "none"}, "notes_on_the_results": {"notes": ["The plasma frequency is 4.45 eV along b, 4.44 at 4° from c and 4.16 at 4° from the normal to the bc plane, with a root mean square of 4.35. On their own k-mesh, these sums have 0.39 states per eV and atom at the Fermi level.", "The resistivity times λ is 16.3 × 10⁻¹⁶ Ω m² at 7° from the normal to the bc plane and 15.3 across that direction, with a harmonic mean of 15.6."]}, "run_times": {"this_property": ["r²SCAN single point with band energies, 13 runs (13 atoms, 240 k-points): from 25 s (bands at 320 k-points) to 96 s (bands at 1,413 k-points) on 16 vCPUs (Intel Xeon), summing to 13 min.", "BoltzTraP2, band interpolation and Boltzmann transport, 4 runs (13 atoms, 7 bands): from 5 s (114 irreducible k-points) to 22 s (2,051 irreducible k-points) on 4 vCPUs, summing to 41 s.", "BoltzTraP2, band interpolation and Boltzmann transport (13 atoms, 7 bands, 5,654 irreducible k-points): 89 s on 32 vCPUs (Intel Xeon).", "Together these used 4.2 vCPU-hours."]}}